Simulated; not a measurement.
{"formula": "CaV4O6", "space_group": "P2_1/m", "property": "quasiparticle band gap", "method": {"name": "G₀W₀ from r²SCAN+U, without phonons or spin–orbit coupling", "program": "VASP 6.6.1", "known_error": "We have no test of this start against measurement, and in our tests on 16 magnetic insulators of 3d metals, G₀W₀ from r²SCAN missed the measured gap, mostly an optical one, by 0.35 eV on average and by 1.1 at worst, and was usually too narrow, but in one more, which r²SCAN leaves nearly without a gap, it was 2.3 eV too narrow."}, "notes": ["The remaining notes are on the crystal's structure and ground state.", "In our tests on oxides, the gap in r²SCAN with a U missed measured ones by 0.5 eV on average, and was about as often too wide as too narrow.", "r²SCAN+U can choose the wrong magnetic order, or give one to a crystal that really has none.", "With a U, an order of the d orbitals can distort a crystal far more than it really does."], "structure": {"cell": {"a": 3.039, "b": 15.339, "c": 5.14, "beta": 106.02}, "sites": [["Ca", "2e", 0.1485, 0.25, 0.3141], ["V", "4f", 0.0978, 0.6344, 0.1856], ["V", "4f", 0.3774, 0.5425, 0.7165], ["O", "2a", 0, 0, 0], ["O", "2e", 0.8133, 0.25, 0.6637], ["O", "4f", 0.2633, 0.0825, 0.5481], ["O", "4f", 0.4629, 0.6551, 0.9112]], "relaxed_in": "r²SCAN+U (U = 1 eV on V)", "starting_structure": "a calculated one from the Materials Project"}, "values": {"band_gap_eV": null}, "ground_state": {"method": "r²SCAN+U", "program": "our DFT code", "energy_above_hull_meV_per_atom": 17, "band_gap_eV": 0.11, "magnetic_order": "antiferromagnetic"}, "notes_on_the_results": {"notes": ["G₀W₀ gives no result, since VASP's run in r²SCAN+U ended with no gap, and so would screen the crystal as a metal.", "The remaining notes are on the crystal's structure and ground state.", "The crystal's relaxation began in space group Cmcm with 22 atoms in the primitive cell, and didn't keep that symmetry."]}, "run_times": {"this_property": ["VASP, ground state for G₀W₀, unfinished (44 atoms, 16 k-points): 16 min on 32 vCPUs (AMD EPYC)."]}}